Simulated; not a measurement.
{"material": "amorphous Hf₄₂Ti₂₄Si₁₉Al₁₅ oxide", "family": "amorphous high-κ oxides", "design": {"base": "Hf", "second": "Si", "second_percent": 19, "third": "Ti", "third_percent": 24, "fourth": "Al", "fourth_percent": 15, "nitrogen": 0}, "nominal_atomic_percent": {"Al": 5.13, "Hf": 14.36, "O": 65.81, "Si": 6.5, "Ti": 8.21}, "method": "One cell of this glass, which learned potentials quenched from the melt and DFT then relaxed. One cell's values scatter about the glass's. Springs kept the hot anions from pairing. So fast a quench leaves more disorder than a real glass has, and the composition may really crystallise or unmix. VASP then calculated the cells in r²SCAN+rVV10 at one k-point, without spin. A learned potential proposes how the ions follow a strain or a field, and directions in which it slides are pinned. That can leave one cell's modulus a fifth too high. The moduli are Voigt's averages, an upper bound. Neighbours are counted within 1.32 times the cation's usual distance to its three nearest anions, and their means are over the cations. The mean bond length averages each kind of bond's median. The formation energy is from the elements' crystals and molecules, with no correction. The electrons' responses are plain r²SCAN's. The spectrum is of independent electrons on a finer mesh, with the empty bands raised by HSE06's shift. Tauc's line is fitted where α is 30,000 to 200,000 per cm, and no gap is given where it ends well below the cells' lowest transitions. The index is at 633 nm, from ε∞ in a finite field, with that spectrum's dispersion.", "check_against_measurements": {"summary": "Against measurements on dense films and bulk glasses of oxides and oxynitrides, this method's mean error, and its root-mean-square error in a change, were: density 1% low and 5% (45 cases); Young's modulus 18% low and 21% (29 cases); index 1% high and 3% (34 cases); dielectric constant κ 3% low and 37% (76 cases); Tauc gap 13% low and 23% (31 cases, and 1 with no value). Over amorphous materials of all sorts, they were 1% high and 2% for 50 bond lengths, and 1% high and 13% for 53 coordination numbers. No formation energy or thermal conductivity was compared.", "properties": {"density": {"bar": "met", "least_change_taken_as_resolved": "12%"}, "Young's modulus": {"bar": "missed, with an error in a change of 21% (23% among films), against a bar of 11% and 64% for predicting no change", "least_change_taken_as_resolved": "26%"}, "refractive index": {"bar": "missed, with an error in a change of 4.1% among films, against a bar of 3.5% and 19% for predicting no change", "least_change_taken_as_resolved": "7%"}, "dielectric constant κ": {"bar": "missed, with an error in a change of 37% (45% among films), against a bar of 15% and 90% for predicting no change", "least_change_taken_as_resolved": "57%"}, "Tauc gap": {"bar": "missed, with an error in a change of 23%, against a bar of 9% and 39% for predicting no change", "least_change_taken_as_resolved": "26%"}, "mean bond length": {"bar": "missed, with an error in a change of 2.7% among films, against a bar of 2% and 22% for predicting no change", "least_change_taken_as_resolved": "4%"}, "mean coordination number": {"bar": "missed, with an error in a change of 13% (15% among films), against a bar of 10% and 69% for predicting no change", "least_change_taken_as_resolved": "17%"}}}, "atoms_in_the_cell": {"Al": 6, "Hf": 14, "O": 65, "Si": 6, "Ti": 8}, "density_g_per_cm3": 6.112, "youngs_modulus_gpa": 138.317, "mean_coordination": 5.5, "mean_bond_length_angstrom": 1.956, "formation_energy_ev_per_atom": -3.39, "bulk_modulus_gpa": 106.755, "shear_modulus_gpa": 53.859, "failures": [], "structure_from_the_learned_potential": {"cubic_cell_side_angstrom": 10.565, "positions_angstrom": {"Al": [[8.546, 6.654, 8.822], [5.098, 6.228, 7.845], [7.316, 1.429, 5.248], [6.284, 4.406, 6.052], [0.656, 8.155, 7.084], [1.518, 8.212, 10.274]], "Hf": [[9.758, 4.968, 3.204], [2.481, 7.045, 2.848], [9.015, 7.969, 1.014], [10.458, 2.074, 4.739], [8.943, 9.672, 8.642], [7.091, 3.132, 2.776], [1.856, 10.155, 4.893], [5.813, 7.638, 10.41], [5.971, 4.209, 9.808], [2.073, 1.195, 0.059], [1.698, 5.045, 5.329], [9.862, 4.212, 10.085], [7.212, 1.497, 10.394], [3.46, 3.378, 7.714]], "O": [[8.821, 0.677, 4.784], [1.554, 4.21, 7.377], [0.128, 10.511, 8.108], [0.679, 0.61, 3.734], [8.371, 1.721, 1.656], [2.231, 9.153, 6.808], [3.536, 0.561, 1.232], [1.758, 7.494, 8.673], [7.007, 7.612, 1.507], [5.626, 3.979, 4.454], [10.125, 4.244, 1.465], [7.758, 8.286, 9.713], [2.455, 1.802, 8.629], [9.68, 7.803, 7.989], [4.852, 5.847, 0.158], [0.125, 8.894, 5.486], [10.311, 4.441, 5.32], [9.17, 9.701, 2.164], [4.671, 2.146, 6.595], [4.699, 7.823, 8.607], [1.377, 5.197, 9.671], [5.65, 2.219, 9.114], [1.187, 3.512, 3.584], [3.001, 4.984, 2.185], [0.116, 2.503, 9.402], [7.945, 3.48, 9.835], [6.093, 0.153, 0.716], [9.771, 2.358, 6.747], [3.751, 0.483, 4.815], [3.835, 3.879, 9.746], [0.463, 0.846, 1.105], [0.946, 6.122, 3.655], [7.694, 8.155, 4.396], [3.554, 2.562, 3.108], [4.676, 8.632, 5.344], [7.821, 5.237, 5.9], [7.611, 5.095, 2.95], [5.445, 4.392, 7.7], [8.876, 3.096, 3.815], [10.463, 8.71, 10.462], [9.17, 6.201, 10.424], [5.285, 9.9, 3.095], [2.23, 7.035, 0.823], [7.364, 0.499, 8.487], [3.234, 3.771, 5.557], [3.382, 5.656, 7.904], [5.343, 6.844, 3.483], [6.183, 0.124, 5.766], [8.339, 9.479, 6.702], [2.399, 9.708, 9.79], [4.538, 10.405, 8.115], [6.218, 1.727, 3.887], [1.103, 6.451, 6.696], [3.206, 6.467, 4.769], [6.142, 3.157, 1.019], [2.133, 3.122, 0.918], [2.343, 8.86, 3.426], [9.324, 5.078, 8.158], [4.522, 8.688, 0.896], [9.246, 6.892, 2.662], [7.25, 2.796, 6.385], [1.41, 1.405, 6.044], [5.477, 6.278, 6.124], [6.702, 6.125, 8.931], [8.877, 0.268, 10.378]], "Si": [[2.399, 3.462, 2.481], [5.054, 10.082, 4.693], [9.471, 0.489, 1.343], [4.713, 7.064, 4.947], [4.812, 10.166, 1.536], [1.758, 5.81, 8.131]], "Ti": [[8.981, 4.117, 6.642], [3.322, 9.122, 8.281], [8.921, 9.365, 5.094], [0.622, 1.653, 7.807], [2.954, 5.066, 0.248], [4.428, 2.563, 4.683], [5.777, 1.038, 7.674], [7.206, 6.915, 3.188]]}}, "structure_relaxed_by_dft": {"cubic_cell_side_angstrom": 10.493, "positions_angstrom": {"Al": [[8.461, 6.614, 8.799], [5.057, 6.204, 7.872], [7.333, 1.486, 5.249], [6.257, 4.455, 6.007], [0.623, 8.081, 7.004], [1.457, 8.126, 10.198]], "Hf": [[9.77, 4.985, 3.154], [2.853, 7.072, 2.702], [8.941, 7.891, 1.044], [10.437, 2.073, 4.663], [8.902, 9.614, 8.605], [7.033, 3.14, 2.775], [1.871, 10.07, 4.827], [5.751, 7.735, 10.386], [5.911, 4.162, 9.792], [2.012, 1.189, 0.03], [1.737, 5.095, 5.184], [9.768, 4.135, 10.006], [7.029, 1.379, 10.379], [3.448, 3.364, 7.649]], "O": [[8.799, 0.695, 4.753], [1.545, 4.139, 7.282], [0.152, 10.452, 8.044], [0.695, 0.588, 3.664], [8.181, 1.629, 1.704], [2.206, 9.057, 6.718], [3.5, 0.517, 1.217], [1.708, 7.434, 8.592], [6.933, 7.534, 1.534], [5.63, 4.016, 4.398], [10.064, 4.151, 1.439], [7.707, 8.243, 9.678], [2.461, 1.77, 8.55], [9.592, 7.735, 7.935], [4.774, 5.846, 0.148], [0.125, 8.826, 5.404], [10.263, 4.512, 5.214], [9.069, 9.612, 2.2], [4.689, 2.165, 6.548], [4.632, 7.807, 8.605], [1.313, 5.119, 9.568], [5.563, 2.165, 9.077], [1.228, 3.473, 3.544], [3.105, 4.913, 2.138], [0.162, 2.436, 9.367], [7.855, 3.359, 9.821], [5.907, 10.167, 0.47], [9.736, 2.4, 6.659], [3.761, 0.52, 4.793], [3.809, 3.833, 9.668], [0.415, 0.85, 1.109], [1.127, 6.065, 3.452], [7.546, 8.129, 4.394], [3.586, 2.504, 3.056], [4.705, 8.653, 5.363], [7.789, 5.302, 5.757], [7.575, 5.077, 2.819], [5.446, 4.381, 7.676], [8.831, 3.102, 3.784], [10.342, 8.676, 10.369], [9.098, 6.135, 10.394], [5.335, 9.896, 3.073], [2.131, 6.915, 0.793], [7.304, 0.486, 8.445], [3.267, 3.803, 5.491], [3.349, 5.621, 7.873], [5.187, 6.853, 3.457], [6.21, 0.166, 5.771], [8.311, 9.421, 6.651], [2.365, 9.616, 9.75], [4.456, 10.334, 8.019], [6.183, 1.741, 3.925], [1.052, 6.386, 6.624], [3.172, 6.546, 4.827], [6.013, 3.02, 1.035], [2.12, 3.08, 0.893], [2.451, 8.816, 3.374], [9.186, 5.036, 8.104], [4.286, 8.38, 1.218], [9.177, 6.895, 2.748], [7.27, 2.89, 6.33], [1.438, 1.388, 5.975], [5.464, 6.285, 6.14], [6.629, 6.133, 8.957], [8.757, 0.268, 10.339]], "Si": [[2.439, 3.419, 2.441], [5.087, 10.082, 4.673], [9.363, 0.474, 1.376], [4.684, 7.09, 4.988], [4.674, 9.956, 1.567], [1.706, 5.734, 8.044]], "Ti": [[8.935, 4.16, 6.515], [3.246, 9.055, 8.215], [8.853, 9.307, 5.03], [0.636, 1.673, 7.716], [2.927, 5.048, 0.222], [4.419, 2.565, 4.648], [5.723, 1.002, 7.625], [7.127, 6.845, 3.214]]}}, "run_times": ["melt and quench on the learned potential PET-MAD-S 1.6 (with VASP's single points, to correct its pressure), 6 runs (97 to 100 atoms): 4,872 to 9,460 s each on 4 vCPUs (AMD EPYC).", "r²SCAN+rVV10 relaxation in VASP, 6 runs (97 to 100 atoms): 485 to 1,251 s each on 16 vCPUs (AMD EPYC).", "r²SCAN response to a field in VASP, 4 runs (97 to 100 atoms): 781 to 2,022 s each on 16 vCPUs (AMD EPYC, Intel Xeon).", "r²SCAN+rVV10 force constants in VASP, 4 runs (97 to 100 atoms): 426 to 849 s each on 16 vCPUs (AMD EPYC, Intel Xeon).", "r²SCAN+rVV10 elastic constants in VASP, 5 runs (97 to 100 atoms): 1,238 to 1,888 s each on 16 vCPUs (AMD EPYC, Intel Xeon).", "HSE06 levels in VASP, 4 runs (97 to 100 atoms): 225 to 283 s each on 16 vCPUs (AMD EPYC).", "r²SCAN optical spectrum in VASP, 4 runs (97 to 100 atoms): 428 to 1,143 s each on 16 vCPUs (AMD EPYC, Intel Xeon).", "r²SCAN+rVV10 elastic constants in VASP, with no result: 3,139 s on 16 vCPUs (AMD EPYC)."]}